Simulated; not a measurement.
{"formula": "Bi2Ga4O9", "space_group": "Pbam", "property": "a first look at the mean thermal expansion and, from orthorhombic up, each axis's", "method": {"name": "quasi-harmonic phonons in a learned potential, starting from the crystal as relaxed in r²SCAN", "program": "the learned potential PET-OMat", "settings": {"potential": "PET-OMat"}, "in_general": "The potential, not DFT, relaxes the crystal, whose phonons are calculated with it pulled and pushed. Grüneisen's relation gives the expansion, at the volume of 0 K. A potential's phonons can change erratically with strain. Which axis expands most is often wrong. The potential gives the forces and stresses. Our own scripts relax the crystal and take its compliance and force constants by finite differences, phonopy interpolates those, and the scripts sum over the modes."}, "caution": "Some of these results are doubtful; see the notes after them.", "structure": {"cell": {"a": 7.965, "b": 8.311, "c": 5.906}, "sites": [["Bi", "4g", 0.1748, 0.3297, 0], ["Ga", "4e", 0, 0, 0.2582], ["Ga", "4h", 0.1493, 0.6632, 0.5], ["O", "2d", 0, 0.5, 0.5], ["O", "4g", 0.1473, 0.0685, 0], ["O", "4h", 0.1321, 0.0926, 0.5], ["O", "8i", 0.1301, 0.7929, 0.2433]], "relaxed_in": "r²SCAN", "starting_structure": "a measured one from the Crystallography Open Database"}, "values": {"mean_linear_thermal_expansion_at_300_K_by_a_learned_potential_in_10⁻⁶/K": null, "mean_linear_thermal_expansion_from_300_to_1000_K_by_a_learned_potential_in_10⁻⁶/K": null, "mean_Grüneisen_parameter_at_300_K_by_a_learned_potential": null, "thermal_pressure_coefficient_at_300_K_by_a_learned_potential_in_MPa/K": null, "Reuss_bulk_modulus_at_300_K_by_a_learned_potential_in_GPa": null, "heat_capacity_at_constant_pressure_at_300_K_by_a_learned_potential_in_J/(K·mol_of_atoms)": null, "thermal_expansion_along_a_at_300_K_by_a_learned_potential_in_10⁻⁶/K": null, "thermal_expansion_along_b_at_300_K_by_a_learned_potential_in_10⁻⁶/K": null, "thermal_expansion_along_c_at_300_K_by_a_learned_potential_in_10⁻⁶/K": null}, "notes_on_the_results": {"notes": ["Thermal expansion, quasi-harmonic to first order, in the learned potential PET-OMat, which learned PBE: not settled, since on a structure that the potential relaxed and DFT didn't, the crystal's phonons, averaged over its pulls and pushes, have an imaginary mode of 106i cm⁻¹ at q = (0.06, 0.31, 0.04), which has 86% of its kinetic energy on O. It may be unstable, or turn so under a slight strain, but a potential can also invent such a mode. Here q is in the reciprocal axes of the conventional cell."]}, "run_times": {"this_calculation": ["The learned potential PET-OMat, relaxation (30 atoms): 12 s on 4 vCPUs (AMD EPYC).", "The learned potential PET-OMat, relaxation, and quasi-harmonic phonons in supercells (30-atom unit cell): 10 min on 4 vCPUs (AMD EPYC).", "Together these used 42 vCPU-minutes."]}}